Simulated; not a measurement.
{"formula": "FeAlO4", "space_group": "I4_1md", "property": "electric field gradients and quadrupole couplings", "method": {"name": "r²SCAN+U (U = 2.5 eV on Fe)", "program": "dft", "known_error": "In our tests on 74 crystals, none a known magnet or with a U, 83 quadrupole couplings lay typically 10% from the measured ones, but small ones can be far off, and in four salts with nearly degenerate d orbitals Fe's Mössbauer splittings were mostly 1.6 to 3 times too large."}, "notes": ["The gradients are for atoms at rest. Vzz is the tensor's principal value of largest size. A coupling is the size of eQVzz/h, for the isotope's tabulated quadrupole moment Q (Stone, IAEA, INDC(NDS)-0833, 2021). A site's number counts its element's sites in the structure's order.", "The remaining notes are on the crystal's structure and ground state.", "A non-collinear magnetic order, of which none was calculated, may be lower.", "r²SCAN+U can choose the wrong magnetic order, or give one to a crystal that really has none."], "caution": "Some of these results are doubtful; see the notes after them.", "structure": {"cell": {"a": 6.189, "c": 5.661}, "sites": [["Fe", "4a", 0, 0, 0], ["Al", "4a", 0, 0, 0.4823], ["O", "8b", 0, 0.304, 0.4842], ["O", "8b", 0, 0.3082, 0.9932]], "relaxed_in": "r²SCAN+U (U = 2.5 eV on Fe)", "starting_structure": "a calculated one from the Alexandria database"}, "values": {"sites": {"Fe": {"Vzz_1e21_V_per_m2": -2.04, "asymmetry": 0.69}, "Al": {"Vzz_1e21_V_per_m2": -0.68, "asymmetry": 0.37, "isotope": "27Al", "quadrupole_coupling_size_MHz": 2.4, "highest_NQR_line_MHz": 0.702}, "O1": {"Vzz_1e21_V_per_m2": 10.3, "asymmetry": 0.42, "isotope": "17O", "quadrupole_coupling_size_MHz": 6.4, "highest_NQR_line_MHz": 1.86}, "O2": {"Vzz_1e21_V_per_m2": 10.4, "asymmetry": 0.97, "isotope": "17O", "quadrupole_coupling_size_MHz": 6.46, "highest_NQR_line_MHz": 1.72}}}, "ground_state": {"method": "r²SCAN+U", "program": "dft", "energy_above_hull_meV_per_atom": 198, "magnetic_order": "antiferromagnetic"}, "notes_on_the_results": {"notes": ["By Löwdin's projections, Al's p orbital along the axis of Vzz holds 0.44 electrons, and the two across it 0.42 each on average. These counts move charge from anions to cations, so they compare only between sites with like neighbours, and to about 0.03 electron. In our tests an imbalance of under 0.2 electron followed the gradient poorly.", "At Fe, O1 and O2, a coarser mesh of k-points may change the gradient by up to a quarter, or by 0.04 × 10²¹ V/m² where it is small.", "The gradients are those of the magnetic state, whose order, uneven filling of the orbitals or slight distortion can give a site a gradient or an asymmetry that the structure's symmetry forbids. Where it makes a site's atoms differ, the largest is given. Vzz runs from −0.68 to +0.68 at Al, from −2.04 to −1.13 at Fe and from −10.1 to +10.4 at O2. An NQR line leaves out the hyperfine field of that order, which would split it.", "Where the asymmetry is near 1, Vzz's sign and axis say little.", "The remaining notes are on the crystal's structure and ground state.", "The electrons with a U may settle in several states, and this is the lowest that a search found in this cell.", "The crystal comes out as a metal with its U, which suits insulators: a U favours moments, and an order of charges or orbitals that would open a gap can be missed."]}, "run_times": {"this_property": ["r²SCAN+U single point with electric field gradients, 2 runs (24 atoms, spin-polarised): 79 s (420 k-points) and 2.8 min (896 k-points) on 16 vCPUs (AMD EPYC).", "r²SCAN+U single point (24 atoms, 384 k-points, spin-polarised): 2.2 min on 16 vCPUs (AMD EPYC).", "Together these used 1.7 vCPU-hours."]}}